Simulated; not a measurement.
{"material": "amorphous Hf₄₂La₃₁Zr₁₆Ti₁₁ oxide", "family": "amorphous high-κ oxides", "design": {"base": "Hf", "second": "La", "second_percent": 31, "third": "Ti", "third_percent": 11, "fourth": "Zr", "fourth_percent": 16, "nitrogen": 0}, "nominal_atomic_percent": {"Hf": 14.76, "La": 10.9, "O": 64.85, "Ti": 3.87, "Zr": 5.62}, "method": "One cell of this glass, which learned potentials quenched from the melt and DFT then relaxed. One cell's values scatter about the glass's. Springs kept the hot anions from pairing. So fast a quench leaves more disorder than a real glass has, and the composition may really crystallise or unmix. VASP then calculated the cells in r²SCAN+rVV10 at one k-point, without spin. A cell counts as relaxed if no force is over 0.15 eV/Å. A learned potential proposes how the ions follow a strain or a field, and directions in which it slides are pinned. That can leave one cell's modulus a fifth too high. The moduli are Voigt's averages, an upper bound. Neighbours are counted within 1.32 times the cation's usual distance to its three nearest anions, and their means are over the cations. The mean bond length averages each kind of bond's median. The formation energy is from the elements' crystals and molecules, whose runs had their own cutoff and k-meshes, with no correction. The electrons' responses are plain r²SCAN's. The spectrum is of independent electrons on a finer mesh, with the empty bands raised by HSE06's shift. Tauc's line is fitted where α is 30,000 to 200,000 per cm, and no gap is given where it ends well below the cells' lowest transitions. The index is at 633 nm, from ε∞ in a finite field, with that spectrum's dispersion.", "check_against_measurements": {"summary": "Against measurements on dense films and bulk glasses of oxides and oxynitrides, this method's mean error, and its root-mean-square error in a change, were: density 1% low and 5% (45 cases); Young's modulus 18% low and 21% (29 cases); index 1% high and 3% (34 cases); dielectric constant κ 3% low and 37% (76 cases); Tauc gap 13% low and 23% (31 cases, and 1 with no value). Over amorphous materials of all sorts, they were 1% high and 2% for 50 bond lengths, and 1% high and 13% for 53 coordination numbers. No formation energy or thermal conductivity was compared.", "properties": {"density": {"bar": "met", "least_change_taken_as_resolved": "12%"}, "Young's modulus": {"bar": "missed, with an error in a change of 21% (23% among films), against a bar of 11% and 64% for predicting no change", "least_change_taken_as_resolved": "26%"}, "refractive index": {"bar": "missed, with an error in a change of 4.1% among films, against a bar of 3.5% and 19% for predicting no change", "least_change_taken_as_resolved": "7%"}, "dielectric constant κ": {"bar": "missed, with an error in a change of 37% (45% among films), against a bar of 15% and 90% for predicting no change", "least_change_taken_as_resolved": "57%"}, "Tauc gap": {"bar": "missed, with an error in a change of 23%, against a bar of 9% and 39% for predicting no change", "least_change_taken_as_resolved": "26%"}, "mean bond length": {"bar": "missed, with an error in a change of 2.7% among films, against a bar of 2% and 22% for predicting no change", "least_change_taken_as_resolved": "4%"}, "mean coordination number": {"bar": "missed, with an error in a change of 13% (15% among films), against a bar of 10% and 69% for predicting no change", "least_change_taken_as_resolved": "17%"}}}, "known_limit": "In the comparison with measurements, five of nine films with much La or Zr had a calculated κ of 1.6 to 1.8 times the measured one, though two of LaLuO₃ had a third too little. So a rise in κ that comes from adding either may not be real.", "atoms_in_the_cell": {"Hf": 15, "La": 12, "O": 66, "Ti": 3, "Zr": 6}, "density_g_per_cm3": 7.134, "youngs_modulus_gpa": 111.957, "mean_coordination": 6.583, "mean_bond_length_angstrom": 2.239, "formation_energy_ev_per_atom": -3.711, "bulk_modulus_gpa": 94.68, "shear_modulus_gpa": 42.964, "failures": [], "structure_from_the_learned_potential": {"cubic_cell_side_angstrom": 11.302, "positions_angstrom": {"Hf": [[4.378, 1.448, 2.958], [7.328, 2.22, 1.307], [4.204, 4.651, 2.04], [2.01, 8.106, 2.751], [1.173, 9.389, 5.995], [4.623, 8.08, 11.298], [1.093, 0.515, 3.676], [7.372, 5.711, 0.857], [0.067, 8.699, 9.122], [10.047, 9.321, 3.771], [9.245, 2.094, 9.725], [10.771, 7.917, 0.951], [3.159, 3.86, 4.981], [9.421, 2.024, 3.986], [1.901, 6.172, 6.952]], "La": [[9.255, 6.924, 6.276], [6.369, 7.99, 3.404], [1.257, 2.468, 1.061], [9.23, 10.753, 6.936], [6.158, 0.206, 9.705], [0.101, 5.009, 3.449], [3.344, 2.835, 8.962], [3.567, 9.429, 8.512], [5.589, 6.051, 7.444], [10.892, 3.493, 6.995], [7.932, 8.146, 9.608], [6.389, 2.256, 6.336]], "O": [[7.818, 10.362, 8.699], [5.616, 8.423, 9.55], [4.906, 3.356, 3.79], [10.17, 1.302, 8.12], [2.682, 1.831, 4.323], [1.167, 4.29, 10.845], [10.578, 8.862, 5.702], [0.161, 2.3, 3.431], [10.129, 9.3, 10.728], [2.968, 7.82, 10.159], [3.857, 7.992, 3.647], [3.35, 9.664, 6.033], [1.375, 4.41, 5.704], [3.708, 7.414, 7.371], [6.703, 5.519, 10.232], [5.929, 0.945, 1.816], [2.724, 0.377, 8.059], [1.249, 2.525, 8.287], [1.272, 6.609, 1.439], [8.163, 0.848, 11.044], [8.503, 1.415, 5.681], [10.314, 0.019, 4.198], [5.26, 0.601, 7.605], [5.471, 3.872, 8.349], [10.068, 3.893, 9.271], [5.68, 7.714, 5.587], [10.847, 7.526, 3.027], [3.779, 2.674, 6.559], [1.83, 7.477, 5.184], [0.333, 0.27, 1.637], [2.545, 5.31, 8.736], [8.329, 3.604, 11.162], [1.089, 9.637, 3.82], [10.655, 4.097, 1.416], [0.161, 10.35, 7.756], [7.861, 5.879, 2.935], [3.925, 5.97, 0.481], [8.309, 8.752, 4.504], [7.657, 2.926, 3.297], [2.244, 1.143, 10.684], [5.768, 2.474, 10.689], [5.34, 5.822, 3.267], [1.41, 10.08, 9.959], [1.013, 9.144, 1.188], [1.434, 0.116, 5.667], [6.818, 4.648, 5.537], [9.017, 1.234, 2.064], [9.223, 6.473, 0.331], [9.885, 3.866, 4.818], [5.026, 0.688, 4.761], [10.819, 1.143, 10.644], [9.698, 8.379, 8.133], [2.489, 4.674, 3.153], [3.607, 2.825, 1.491], [7.568, 2.363, 8.639], [11.147, 5.872, 7.122], [1.381, 8.118, 7.691], [2.783, 0.288, 2.282], [6.419, 7.501, 0.918], [7.701, 6.75, 7.797], [4.246, 10.224, 10.8], [6.262, 4.123, 1.517], [0.167, 6.894, 10.365], [3.707, 5.596, 5.805], [9.447, 9.429, 1.817], [3.443, 8.876, 1.44]], "Ti": [[6.723, 4.587, 3.743], [3.877, 7.872, 5.483], [6.65, 3.682, 9.741]], "Zr": [[10.472, 4.899, 10.943], [9.886, 11.182, 0.766], [0.863, 0.645, 8.957], [2.429, 10.543, 0.448], [2.16, 6.071, 10.671], [3.459, 0.656, 6.105]]}}, "structure_relaxed_by_dft": {"cubic_cell_side_angstrom": 11.234, "positions_angstrom": {"Hf": [[4.356, 1.438, 2.929], [7.301, 2.212, 1.303], [4.196, 4.629, 2.025], [1.998, 8.031, 2.76], [1.166, 9.326, 5.963], [4.586, 8.012, 11.215], [1.097, 0.514, 3.661], [7.33, 5.68, 0.856], [0.059, 8.638, 9.054], [9.995, 9.267, 3.754], [9.177, 2.067, 9.652], [10.701, 7.856, 0.947], [3.165, 3.836, 4.954], [9.37, 2.029, 3.968], [1.895, 6.12, 6.887]], "La": [[9.156, 6.826, 6.22], [6.358, 7.966, 3.369], [1.236, 2.471, 1.065], [9.129, 10.642, 6.874], [6.099, 0.21, 9.668], [0.112, 5.006, 3.455], [3.319, 2.8, 8.931], [3.533, 9.392, 8.464], [5.523, 6.058, 7.509], [10.798, 3.454, 6.928], [7.89, 8.077, 9.58], [6.35, 2.266, 6.302]], "O": [[7.764, 10.294, 8.672], [5.555, 8.293, 9.437], [4.9, 3.352, 3.772], [10.109, 1.261, 8.073], [2.686, 1.824, 4.287], [1.144, 4.235, 10.73], [10.519, 8.764, 5.661], [0.166, 2.316, 3.435], [10.066, 9.243, 10.664], [2.909, 7.781, 10.095], [3.868, 7.983, 3.627], [3.342, 9.618, 5.983], [1.376, 4.373, 5.671], [3.656, 7.389, 7.311], [6.595, 5.478, 10.185], [5.896, 0.938, 1.771], [2.701, 0.391, 8.013], [1.219, 2.518, 8.226], [1.268, 6.555, 1.414], [8.106, 0.836, 10.994], [8.489, 1.459, 5.689], [10.249, 0.028, 4.191], [5.21, 0.57, 7.56], [5.441, 3.834, 8.251], [9.956, 3.875, 9.163], [5.689, 7.687, 5.586], [10.807, 7.475, 3.02], [3.764, 2.655, 6.523], [1.824, 7.414, 5.112], [0.341, 0.27, 1.634], [2.582, 5.268, 8.662], [8.28, 3.581, 11.089], [1.073, 9.582, 3.803], [10.566, 4.107, 1.407], [0.166, 10.272, 7.69], [7.836, 5.875, 2.907], [3.916, 5.928, 0.459], [8.247, 8.741, 4.513], [7.605, 2.906, 3.291], [2.245, 1.137, 10.621], [5.684, 2.489, 10.616], [5.331, 5.81, 3.234], [1.399, 10.014, 9.899], [0.992, 9.089, 1.203], [1.428, 0.125, 5.642], [6.799, 4.664, 5.526], [8.974, 1.227, 2.068], [9.146, 6.454, 0.284], [9.787, 3.912, 4.787], [5.04, 0.696, 4.725], [10.757, 1.175, 10.601], [9.618, 8.329, 8.068], [2.491, 4.673, 3.136], [3.588, 2.805, 1.488], [7.493, 2.316, 8.577], [11.067, 5.835, 7.059], [1.36, 8.039, 7.634], [2.781, 0.256, 2.289], [6.404, 7.491, 0.891], [7.681, 6.615, 7.814], [4.249, 10.141, 10.739], [6.235, 4.092, 1.518], [0.163, 6.84, 10.285], [3.723, 5.571, 5.767], [9.365, 9.356, 1.813], [3.414, 8.798, 1.426]], "Ti": [[6.709, 4.578, 3.744], [3.897, 7.823, 5.451], [6.588, 3.666, 9.657]], "Zr": [[10.394, 4.866, 10.839], [9.823, 11.104, 0.757], [0.84, 0.647, 8.902], [2.407, 10.471, 0.457], [2.143, 6.023, 10.587], [3.457, 0.638, 6.065]]}}, "run_times": ["melt and quench on the learned potential PET-MAD-S 1.6 (with VASP's single points, to correct its pressure), 6 runs (97 to 102 atoms): 6,234 to 20,301 s each on 4 vCPUs (AMD EPYC).", "r²SCAN+rVV10 relaxation in VASP, 6 runs (97 to 102 atoms): 545 to 3,494 s each on 16 vCPUs (AMD EPYC).", "r²SCAN response to a field in VASP, 4 runs (97 to 102 atoms): 1,586 to 4,214 s each on 16 vCPUs (AMD EPYC, Intel Xeon).", "r²SCAN+rVV10 force constants in VASP, 4 runs (97 to 102 atoms): 858 to 2,278 s each on 16 vCPUs (AMD EPYC).", "r²SCAN+rVV10 elastic constants in VASP, 6 runs (97 to 102 atoms): 855 to 3,975 s each on 16 vCPUs (AMD EPYC, Intel Xeon).", "HSE06 levels in VASP, 4 runs (97 to 102 atoms): 470 to 633 s each on 16 vCPUs (AMD EPYC, Intel Xeon).", "r²SCAN optical spectrum in VASP, 4 runs (97 to 102 atoms): 858 to 1,426 s each on 16 vCPUs (AMD EPYC, Intel Xeon)."]}